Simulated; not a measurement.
{"formula": "Cs2CrCl5", "space_group": "P4/mmm", "property": "magnetocrystalline anisotropy and orbital moments", "method": {"name": "r²SCAN with spin–orbit coupling, in the projected form, by second variation", "program": "dft", "known_error": "On insulators with first-row d³ or high-spin d⁵ ions in our tests, it missed the measured anisotropy by up to 0.35 meV per magnetic atom. On eight of those in the DFT code, second variation missed by up to 0.13 meV, which was half of that crystal's measured value, and gave the wrong sign for one with a tiny anisotropy. r²SCAN has no unique form for spins that can tilt. On 60 random magnets with small cells, in the DFT code but with older PAW data and coarser k-meshes, the spin–orbit part in its multicollinear form, which we trust less, differed from the projected form's by a median of 21%, and had the other sign for 6. In the projected form, second variation came within 10% of self-consistent runs for 56 of the 58 of those that had both."}, "notes": ["Spin–orbit coupling is added to the collinear state by second variation. In r²SCAN the spin moments within atomic spheres are Cr ±2.69 μB. This calculation leaves out the U, so its moments and gap differ from the ground state's. Without spin–orbit coupling, and on a rough k-mesh, the gap is about 1.8 eV.", "The anisotropy is for 0 K, and includes the dipolar energy. We haven't tested the orbital moments against measurements.", "The remaining notes are on the crystal's structure and ground state.", "In our tests on five chlorides and bromides, the gap in r²SCAN with a U was up to 1.5 eV too narrow.", "r²SCAN+U+rVV10 can choose the wrong magnetic order, or give one to a crystal that really has none."], "caution": "Some of these results are doubtful; see the notes after them.", "structure": {"cell": {"a": 7.289, "c": 4.843}, "sites": [["Cs", "2e", 0, 0.5, 0.5], ["Cr", "1a", 0, 0, 0], ["Cl", "1b", 0, 0, 0.5], ["Cl", "4j", 0.2277, 0.2277, 0]], "relaxed_in": "r²SCAN+U+rVV10 (U = 1 eV on Cr)", "starting_structure": "a calculated one from the Alexandria database"}, "values": {"anisotropy_constant_MJ_per_m3": -0.0036, "anisotropy_energy_meV_per_magnetic_atom": -0.0058, "easy_plane_at_right_angles_to": "c", "direction_is_clear_of_the_known_error": false, "orbital_moments_μB": {"spins along c": {"Cr": -0.012}, "spins along a": {"Cr": -0.02}}}, "ground_state": {"method": "r²SCAN+U+rVV10", "program": "dft", "energy_above_hull_meV_per_atom": 40, "magnetic_order": "antiferromagnetic"}, "notes_on_the_results": {"notes": ["In the calculated order, spins are opposed in all of the Cr–Cr pairs at 4.84 Å. The real crystal's pattern can be another.", "The spins come out lying in the plane at right angles to c. Along c they cost 0.0058 meV per magnetic atom more, so K = −0.0036 MJ/m³. K is less than semilocal functionals usually miss by in an insulator, so which direction is easier isn't settled.", "In meV per magnetic atom, the energy along a less that along c is made of +0.0024 from spin–orbit coupling in second variation and −0.0081 from the dipolar fields between the atoms (without a sample's shape). Half the change in each element's spin–orbit energy is Cs −0.0012, Cr −0.0162, Cl +0.0184. That splits what two elements cause together equally between them, and would add up to the first part if second order were exact.", "Orbital moments are means over a site's atoms, projected on orthogonalised (Löwdin) atomic orbitals, in second variation, and positive where parallel to the atom's spin.", "The elements' parts nearly cancel, so second variation may be far off a self-consistent result.", "The dipolar part is summed over the spin density of the run without spin–orbit coupling. It leaves out each atom's field on itself, taking an atom to be all the points that lie nearest to it. With touching spheres as the atoms, it would be −0.0069 meV per magnetic atom, in place of −0.0081.", "In its projected form, r²SCAN sees the spin density only along the direction that is being tested, so a tilt of the spins away from that direction has no exchange field.", "By the DFT code's own check, second variation's spin–orbit part may be off even in sign, through terms of higher order in the coupling or too coarse a k-mesh.", "The finest k-mesh has 216 points, with a smearing of 0.05 eV. The directions are compared by their free energies at that smearing. The PAW data and the cutoff, of 528 eV, are the defaults of the DFT code."]}, "run_times": {"this_property": ["r²SCAN single point (16 atoms, 3×3×3 k-mesh, spin-polarised): 8 s on 4 vCPUs (Intel Xeon).", "NumPy and SciPy, dipolar sum over the spin density: 10 s on 4 vCPUs (Intel Xeon).", "r²SCAN single point with force-theorem magnetic anisotropy, continued from the converged state (16 atoms, 3×3×3 k-mesh, 6×6×6 k-mesh for the non-self-consistent bands, spin-polarised): 95 s on 4 vCPUs (Intel Xeon).", "Together these used 7.5 vCPU-minutes."]}}